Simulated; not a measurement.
{"formula": "Sr3Ir2Ga2", "space_group": "Pbcm", "property": "Bader charges", "method": {"name": "r²SCAN, with Bader's analysis of the density", "program": "our DFT code", "known_error": "In our tests on over 100 crystals, our DFT code's and VASP's mean charges of an element differed by 0.01 e in the median, and by about 0.3 e at most, in perchlorates, where our DFT code's match a calculation with all the electrons."}, "notes": ["Sites are numbered by element in the order of the structure's list, and are given only where an element's atoms differ by 0.05 e or more.", "A Bader charge is not an oxidation state: in a salt it's usually smaller, and in an alloy it also counts how the atoms share the space.", "Our own script averages the atoms' charges, and gives any maximum of the density on a bond between two like atoms of a non-metal or metalloid to those atoms.", "Electrons between the atoms, as in an electride, count as an atom's unless the density has a maximum there.", "The values leave out spin–orbit coupling."], "structure": {"cell": {"a": 6.105, "b": 8.105, "c": 14.032}, "sites": [["Sr", "4d", 0.1339, 0.2344, 0.25], ["Sr", "8e", 0.3602, 0.6064, 0.5974], ["Ir", "8e", 0.1366, 0.5236, 0.0915], ["Ga", "4c", 0.0834, 0.25, 0], ["Ga", "4d", 0.3166, 0.5816, 0.25]], "relaxed_in": "r²SCAN", "starting_structure": "a calculated one from the Alexandria database"}, "values": {"mean_charges_e": {"Sr": 1.28, "Ir": -1.62, "Ga": -0.31}, "charges_of_unlike_sites_e": {"Ga1": 0.09, "Ga2": -0.7}, "mean_basin_volumes_Å3": {"Sr": 20.4, "Ir": 31.4, "Ga": 24.7}}, "ground_state": {"method": "r²SCAN", "program": "our DFT code", "energy_above_hull_meV_per_atom": 26, "magnetic_order": "none"}, "run_times": {"this_property": ["Our DFT code, r²SCAN single point with Bader charges (28 atoms, 126 k-points): 53 s on 16 vCPUs (Intel Xeon)."]}}